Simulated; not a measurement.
{"formula": "MgGeIrO6", "space_group": "P-31c", "property": "effective masses", "method": {"name": "r²SCAN without spin–orbit coupling or phonons, as the bare bands' conductivity masses, averaged over each edge's carriers at 300 K", "program": "The DFT code and BoltzTraP2 26.3.1", "known_error": "We have no test on magnets or on bands as narrow as its holes', whose masses depend strongly on the functional, and whose real carriers often hop as small polarons."}, "notes": ["A carrier's mass is the harmonic mean over directions.", "The distance to the next band is the least at one k-point, among the states within 0.1 eV of the edge.", "The masses are averaged over magnetic domains.", "Spin–orbit coupling on its heavy atoms can change the masses markedly.", "The moments are held in their order, which a real crystal may have lost at 300 K. Another order, even of nearly the same energy, can halve or double a heavy mass.", "The remaining notes are on the crystal's structure and ground state.", "The magnetic orders were compared without spin–orbit coupling, which is strong on Ir, and can change which is lowest.", "r²SCAN can choose the wrong magnetic order, or give one to a crystal that really has none."], "caution": "Some of these results are doubtful; see the notes after them.", "values": {"electron_mass_mₑ": 1.6, "electron_masses_by_direction_mₑ": {"in the ab plane": 1.1, "along c": 12}, "electron_density_of_states_mass_mₑ": 2.3, "effective_density_of_conduction_states_at_300_K_per_cm3": 8.6e+19, "distance_to_the_next_conduction_band_of_its_spin_eV": 0.0, "hole_mass_mₑ": 3.1, "hole_masses_by_direction_mₑ": {"in the ab plane": 2.5, "along c": 6.1}, "hole_density_of_states_mass_mₑ": 5.0, "effective_density_of_valence_states_at_300_K_per_cm3": 2.8e+20, "distance_to_the_next_valence_band_of_its_spin_eV": 0.0}, "structure": {"cell": {"a": 4.978, "c": 8.902}, "sites": [["Mg", "2b", 0, 0, 0], ["Ge", "2c", "1/3", "2/3", 0.25], ["Ir", "2d", "2/3", "1/3", 0.25], ["O", "12i", 0.0056, 0.3561, 0.1352]], "relaxed_in": "r²SCAN", "starting_structure": "a calculated one from the Alexandria database"}, "ground_state": {"method": "r²SCAN", "program": "dft", "energy_above_hull_meV_per_atom": 70, "magnetic_order": "antiferromagnetic", "kind_of_order_is_decided_in_this_method": false}, "notes_on_the_results": {"notes": ["The gap of these bands, 0.45 eV, is well under HSE06's, 1.55, but HSE06 can overstate the gaps of such compounds, so either may be the nearer.", "The real crystal may be a metal, without these band edges.", "The magnetic cell is twice as large as the crystal's primitive cell. That folds the bands, so the next band can be the same one, brought from another wavevector.", "The remaining notes are on the crystal's structure and ground state.", "The magnetic order is undecided, since the states that were compared may fill their orbitals differently.", "Without a U, the gap in r²SCAN of a compound with moments on an open d shell can be several times too narrow."]}, "run_times": {"this_property": ["r²SCAN single point with band energies, 5 runs (36 atoms, 108 k-points, spin-polarised): from 29 s (bands at 48 k-points) to 2.5 min (bands at 320 k-points) on 16 vCPUs (AMD EPYC), summing to 8.6 min.", "BoltzTraP2, band interpolation and Boltzmann transport (36 atoms, 20 bands, 558 irreducible k-points): 9 s on 4 vCPUs (AMD EPYC).", "Together these used 2.3 vCPU-hours."]}}